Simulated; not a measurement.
{"formula": "NbO2", "space_group": "P2_1/c", "property": "point defect", "of": {"defect": "Cl on O's site", "site": ["O", "4e", 0.4045, 0.1997, 0.6083]}, "method": {"name": "HSE06 supercell at one k-point, with the atoms held where r²SCAN left them after a search in PBEsol, and corrected for its size", "program": "VASP 6.6.1, with our DFT code for the band gap and the permittivities, and pydefect 0.10.1 for the correction", "known_error": "Twenty donors' levels were 0.13 eV from measured ones on average, but the eight deeper than 0.1 eV were 0.3 off and the worst 1.2."}, "notes": ["Only the nearest neighbours are listed, so longer bonds may be left out."], "caution": "Some of these results are doubtful; see the notes after them.", "structure": {"cell": {"a": 5.692, "b": 4.845, "c": 5.7, "beta": 116.53}, "sites": [["Nb", "4e", 0.2309, 0.0227, 0.2156], ["O", "4e", 0.1242, 0.7281, 0.404], ["O", "4e", 0.4045, 0.1997, 0.6083]], "relaxed_in": "r²SCAN", "starting_structure": "a calculated one from the Open Quantum Materials Database"}, "values": {"host_band_gap_eV": 1.18, "stable_charges": null, "transition_levels": [{"charges": "+1/-1", "above_valence_band_eV": null, "below_conduction_band_eV": null}]}, "ground_state": {"method": "r²SCAN", "program": "our DFT code", "energy_above_hull_meV_per_atom": 0, "magnetic_order": "none"}, "notes_on_the_results": {"notes": ["Charges from +1 to −1 were calculated, in a supercell of 72 atoms whose images lie 9.7 Å apart. There, at one mean-value k-point, away from Γ, VASP relaxed ten defect structures with PBEsol, and then, with r²SCAN, the best at each charge that the defect held. A relaxation stops, often at its first step in the second functional, once it is predicted to gain under 4 meV more in the first or 8 meV in the second, and that gain is counted. One that runs out of steps may have up to 50 meV left. The size correction (after Kumagai and Oba) uses a static permittivity of 20 to 34 by axis. Of two sites it is on the one that is lowest at a charge of +1, by 0.44 eV in PBEsol. Its other charges were started only there, and on another site its levels may differ.", "VASP then ran HSE06 on two of the defect's structures and on the perfect cell, with the atoms held. Those are the states that were stable in r²SCAN or might become so, and the hybrid hasn't tested any other charge. The valence-band top is the perfect cell's highest level, moved by r²SCAN's step from its k-point to the true top, and the gap of 1.2 eV is HSE06's by our DFT code.", "As the Fermi level rises through the gap, the defect's charge seems to go from +1 to −1. (+1/−1) isn't settled: at a charge of 0, not every starting structure settled in the search for a distortion that traps its electron. Whatever that state's energy, the charges +1 and −1 cross 0.69 eV above the valence-band top and 0.49 eV below the conduction-band bottom, so the donor level is at least that deep. The charge of −1 may not be stable at all, since the state at a charge of 0 may lie lower.", "Counting from the valence-band top, the study from r²SCAN's energies, in the same gap, has (+1/−1) unsettled at 0.72 eV. Not all of that study's levels are settled.", "At a charge of +1, it has 3 Nb at 2.37 to 2.42 Å and 3 O at 2.81 Å, where O had 3 Nb at 1.92 to 2.18 Å and 3 O at 2.73 to 2.84 Å. At a charge of −1, it has 3 Nb at 2.37 to 2.42 Å and 2 O at 2.77 to 2.86 Å, where O had 3 Nb at 1.92 to 2.18 Å and 2 O at 2.73 Å.", "Not every starting structure settled in the search for a distortion that traps an electron at a charge of +1, so a lower state at a charge of 0 may have been missed.", "Another form of this crystal is 1 meV per atom lower, so this one may be unstable to a distortion that this supercell can't hold.", "The remaining notes are on the crystal's structure and ground state.", "In r²SCAN, a gap as narrow as this crystal's is often half the real one, or less."]}, "run_times": {"this_property": ["Our DFT code, r²SCAN single point (12 atoms, 64 k-points): 7 s on 4 vCPUs (AMD EPYC).", "Our DFT code, HSE06 single point with band energies (12 atoms, 126 k-points, bands at 3 k-points): 90 s on 16 vCPUs (AMD EPYC).", "Our DFT code, r²SCAN single point with band energies (12 atoms, 126 k-points, bands at 4 k-points): 9 s on 4 vCPUs (AMD EPYC).", "Our DFT code, r²SCAN DFPT Γ-point phonons, permittivity and Born charges with their ground state (12 atoms, 160 k-points, further k-points of its own for the field's response): 63 s on 16 vCPUs (AMD EPYC).", "pydefect, finite-size charge corrections, 11 runs: 2 to 3 s each on 4 vCPUs, summing to 29 s.", "Its runs, timed or not, include those on the perfect crystal, and the semilocal search for the defect's structures."]}}